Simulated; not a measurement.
{"formula": "CoGa", "space_group": "C2/m", "property": "altermagnetism and spin splitting", "method": {"name": "r²SCAN", "program": "dft", "known_error": "Its classing of a given order agreed with a second analysis for all 137 antiferromagnets in our tests, so it is as sure as the calculated order and structure."}, "notes": ["These values belong to the calculated collinear order, which may well not be the real one, and another order would have others.", "The remaining notes are on the crystal's structure and ground state.", "r²SCAN puts the magnetic metals Cr, Fe and Co too low in energy beside many of their compounds, so one that has been made can seem unstable, most of all where that element is among its competing phases.", "r²SCAN can give a metal moments that are too large, or that the real one lacks, and can choose the wrong order."], "structure": {"cell": {"a": 16.642, "b": 2.931, "c": 3.994, "beta": 100.94}, "sites": [["Co", "4i", 0.0594, 0, 0.2909], ["Co", "4i", 0.1887, 0, 0.8875], ["Ga", "4i", 0.3195, 0, 0.6171], ["Ga", "4i", 0.4374, 0, 0.206]], "relaxed_in": "r²SCAN", "starting_structure": "a calculated one from the Alexandria database"}, "values": {"is_altermagnet": false, "largest_spin_moment_within_a_sphere_μB": 1.33}, "ground_state": {"method": "r²SCAN", "program": "dft", "energy_above_hull_meV_per_atom": 53, "magnetic_order": "antiferromagnetic"}, "notes_on_the_results": {"notes": ["In the calculated order, spins are parallel out to 2.53 Å, and opposed in all of the Co1–Co1 pairs at 2.75 Å and in none at 2.82 Å. An element's sites are numbered as they come in the structure. The real crystal's pattern can be another.", "It isn't an altermagnet, since a translation takes one spin's atoms to the other's, which makes the two spins' bands the same at every k-point. None of the orders that were searched is one.", "The remaining notes are on the crystal's structure and ground state.", "The crystal lies 53 meV per atom above another structure of this formula, a measured one (COD 1540151) in space group Pm-3m."]}}